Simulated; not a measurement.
{"material": "Zr₂Ni on InP(001)", "family": "metallic compounds on III–V and II–VI semiconductors", "design": {"semiconductor": "InP", "face": "(001)", "contact": "Zr2Ni"}, "name": "Zr₂Ni on InP(001)", "semiconductor": "InP", "semiconductor_face": "(001)", "contact": "Zr2Ni", "contact_structure": "relaxed from COD 1539772", "contact_space_group": "I4/mcm", "spin": "none, so any magnetic order is left out", "terminating_element": null, "segregated_element": null, "method": "Periodic cells of alternating semiconductor and contact, each with two interfaces and its own orientation of the contact, which takes the strain. The learned potential PET-MAD chose each cell's endings and arrangement. Our DFT code then relaxed all but the semiconductor's middle in r²SCAN (PAW, 480 eV). A barrier joins r²SCAN's Fermi level to the bulk's HSE06 band edges through the electrostatic potential in that middle, with spin–orbit coupling in the valence edge. It and the interface energy are means of the cell's two interfaces. The interface energy is against the bulk semiconductor and the strained contact, whose strain energy is the learned potential's, at the chemical potentials given, which are in the middle of any range that is left free, and against the pure element for any added atoms. That with no reservoir has each cell at the potentials that favour it least, of those that the two crystals allow. A relaxation has settled once its forces are under 0.12 eV/Å and the next step promises under 0.03 eV, or once they are under 0.35 eV/Å and two steps have gained under 0.03 eV.", "check_against_measurements": {"summary": "This method failed its comparison with measurements on such contacts. Against 47 published barriers of cleanly laid contacts on III–V crystals, nearly all pure metals and two on an antimony-covered face, it was 0.30 eV off (root mean square), and 0.19 eV too low on average. The difference between two contacts on one crystal was 0.22 eV off, which is worse than the 0.17 eV of predicting none, though the difference between two semiconductors under one metal did beat that. These compounds, the ordered alloys and interface energies are unchecked. So these values are this method's, and aren't known to be a real contact's.", "properties": {}}, "notes": ["every interface is clean and at 0 K; the search lets the outer 3 to 4 Å of each crystal mix, which for a reactive metal can take up most or all of the contact, as that may be only 11 Å thick", "the search is short and can miss the lowest arrangement, and the barriers have no image lowering or band bending", "the k-mesh is shifted to leave out the zone's centre, so states at a band's very edge aren't sampled; a negative barrier means that the Fermi level lies in the band, and its size is rough", "VASP supplied the band edges' small steps from the k-mesh to the true extrema, and the spin–orbit shift"], "caution": "Some of these results are doubtful; see the notes after them.", "electron_barrier_eV": 0.21, "hole_barrier_eV": 1.12, "hse06_band_gap_eV": 1.34, "interface_energy_J_per_m2": -0.78, "interface_energy_with_no_reservoir_J_per_m2": -0.48, "values_are": "means over the cells", "cells_without_a_result": 0, "barrier_standard_error_eV": 0.1, "barrier_standard_error_is": "from the 0.14 eV by which such a contact's cells usually scatter", "chemical_potentials_against_the_elements_eV": {"In": -0.38, "P": -0.38, "Zr": -0.23, "Ni": -0.47}, "cells": [{"contact_face": "(101)", "contact_strains_percent": [0.2, -3.2], "area_angstrom2": 104.6, "formula": "In48Ni28P55Zr57", "electron_barrier_eV": 0.27, "hole_barrier_eV": 1.06, "interface_energy_J_per_m2": -0.89, "k_mesh": [4, 2, 1], "largest_force_eV_per_angstrom": 0.111, "relaxation_settled": true, "thickest_mixed_layer_angstrom": 2.7, "contact_atoms": 85, "contact_atoms_over_3.6_angstrom_from_the_semiconductors": 48, "structure_from_the_learned_potential": {"lattice_angstrom": [[8.349, 0.0, 0.0], [0.0, 12.523, 0.0], [-0.234, 0.317, 39.53]], "species": ["Zr", "Zr", "Zr", "Zr", "Ni", "Ni", "Ni", "Ni", "Zr", "Zr", "Zr", "Zr", "Ni", "P", "Ni", "Zr", "Ni", "Zr", "Ni", "Zr", "Zr", "Zr", "Zr", "Zr", "P", "P", "P", "P", "Zr", "Ni", "P", "P", "In", "In", "In", "In", "In", "In", "P", "P", "P", "P", "P", "P", "In", "In", "In", "In", "In", "In", "P", "P", "P", "P", "P", "P", "In", "In", "In", "In", "In", "In", "P", "P", "P", "P", "P", "P", "In", "In", "In", "In", "In", "In", "P", "P", "P", "P", "P", "P", "In", "In", "In", "In", "In", "In", "P", "P", "P", "P", "P", "P", "In", "In", "In", "In", "In", "In", "P", "P", "P", "P", "P", "P", "In", "In", "In", "In", "In", "In", "P", "P", "P", "P", "P", "P", "In", "In", "In", "In", "In", "In", "Zr", "P", "P", "P", "P", "P", "Zr", "Zr", "Zr", "Zr", "Ni", "Ni", "Zr", "Ni", "Zr", "Zr", "P", "Zr", "Zr", "Zr", "Zr", "Zr", "Ni", "Ni", "Ni", "Ni", "Zr", "Zr", "Zr", "Zr", "Zr", "Zr", "Zr", "Zr", "Ni", "Ni", "Ni", "Ni", "Zr", "Zr", "Zr", "Zr", "Zr", "Zr", "Zr", "Zr", "Ni", "Ni", "Ni", "Ni", "Zr", "Zr", "Zr", "Zr", "Zr", "Zr", "Zr", "Zr", "Ni", "Ni", "Ni", "Ni", "Zr", "Zr", "Zr", "Zr"], "cartesian_positions_angstrom": [[1.153, 7.205, -16.185], [5.148, 10.305, -16.079], [5.245, 4.018, -16.047], [1.016, 0.889, -15.964], [6.82, 6.174, -15.782], [2.631, 3.049, -15.718], [6.854, 12.328, -15.676], [2.626, 9.287, -15.599], [4.342, 0.866, -15.538], [0.118, 4.12, -15.397], [4.291, 7.104, -15.436], [0.045, 10.107, -15.194], [6.488, 8.453, -14.805], [8.017, 7.004, -14.06], [4.328, 2.964, -13.846], [6.824, 1.946, -13.743], [0.152, 12.325, -13.7], [2.696, 11.34, -13.698], [4.391, 9.118, -13.707], [2.496, 5.142, -13.517], [1.908, 2.006, -13.232], [5.992, 5.105, -13.157], [6.014, 11.393, -13.174], [1.865, 8.245, -12.985], [4.321, 0.844, -12.942], [4.255, 7.036, -12.783], [0.11, 3.834, -12.744], [0.251, 10.361, -12.466], [6.577, 8.34, -12.166], [0.082, 5.999, -12.193], [3.91, 3.816, -11.839], [4.089, 10.124, -11.778], [6.301, 2.135, -10.713], [1.89, 6.149, -10.456], [2.046, 2.283, -10.343], [1.999, 10.512, -10.297], [6.755, 6.005, -10.255], [6.219, 10.619, -10.193], [6.311, 8.303, -9.02], [2.076, 8.314, -8.98], [2.06, 0.078, -8.878], [6.197, 0.188, -8.846], [6.307, 4.024, -8.815], [2.074, 4.258, -8.74], [4.128, 12.51, -7.345], [4.207, 4.19, -7.37], [4.178, 8.338, -7.495], [-0.038, 12.524, -7.39], [-0.008, 4.155, -7.285], [0.02, 8.343, -7.428], [4.17, 2.089, -5.902], [4.188, 6.297, -5.932], [4.181, 10.39, -5.943], [0.005, 2.048, -5.877], [-0.006, 6.291, -5.904], [-0.003, 10.422, -5.939], [6.262, 10.436, -4.428], [6.262, 2.087, -4.428], [6.262, 6.262, -4.428], [2.087, 10.436, -4.428], [2.087, 2.087, -4.428], [2.087, 6.262, -4.428], [6.262, 0.0, -2.952], [6.262, 4.174, -2.952], [6.262, 8.349, -2.952], [2.087, 0.0, -2.952], [2.087, 4.174, -2.952], [2.087, 8.349, -2.952], [0.0, 8.349, -1.476], [0.0, 12.524, -1.476], [0.0, 4.174, -1.476], [4.174, 8.349, -1.476], [4.174, 12.524, -1.476], [4.174, 4.174, -1.476], [0.0, 10.436, 0.0], [0.0, 2.087, 0.0], [0.0, 6.262, 0.0], [4.174, 10.436, 0.0], [4.174, 2.087, 0.0], [4.174, 6.262, 0.0], [2.087, 6.262, 1.476], [2.087, 10.436, 1.476], [2.087, 2.087, 1.476], [6.262, 6.262, 1.476], [6.262, 10.436, 1.476], [6.262, 2.087, 1.476], [2.087, 8.349, 2.952], [2.087, 0.0, 2.952], [2.087, 4.174, 2.952], [6.262, 8.349, 2.952], [6.262, 0.0, 2.952], [6.262, 4.174, 2.952], [4.174, 4.174, 4.428], [4.174, 8.349, 4.428], [4.174, 12.524, 4.428], [0.0, 4.174, 4.428], [0.0, 8.349, 4.428], [0.0, 0.0, 4.428], [4.218, 6.26, 5.895], [4.194, 10.442, 5.957], [4.14, 2.088, 5.911], [0.003, 6.245, 5.858], [0.005, 10.44, 5.928], [-0.03, 2.102, 5.938], [6.206, 2.114, 7.399], [6.307, 6.199, 7.34], [6.296, 10.438, 7.45], [2.068, 2.036, 7.409], [2.086, 6.216, 7.28], [2.084, 10.543, 7.422], [2.131, 8.32, 8.666], [2.163, 4.188, 8.784], [6.138, 0.046, 8.907], [1.832, 0.037, 9.008], [6.529, 8.238, 8.907], [6.211, 4.225, 9.018], [4.154, 8.102, 10.116], [0.154, 3.61, 10.268], [4.017, 0.057, 10.348], [7.986, 0.699, 10.557], [0.44, 8.358, 10.548], [3.905, 4.398, 10.631], [6.493, 6.227, 10.812], [3.419, 10.31, 11.518], [6.83, 4.162, 12.466], [2.69, 1.149, 12.491], [6.941, 10.488, 12.548], [2.654, 7.364, 12.686], [1.134, 11.507, 12.658], [0.88, 5.47, 12.763], [5.176, 2.244, 12.816], [5.143, 8.612, 12.921], [2.73, 3.333, 13.167], [6.998, 0.145, 13.203], [0.208, 2.245, 13.157], [2.69, 9.518, 13.508], [4.374, 5.42, 13.443], [4.481, 11.699, 13.45], [6.807, 6.621, 13.575], [0.192, 8.543, 13.477], [2.717, 1.23, 15.081], [6.888, 4.296, 15.09], [6.93, 10.652, 15.164], [2.657, 7.462, 15.252], [0.227, 0.253, 15.247], [4.358, 3.333, 15.281], [4.368, 9.637, 15.414], [0.129, 6.439, 15.36], [1.776, 4.316, 15.542], [6.009, 1.22, 15.581], [1.785, 10.648, 15.702], [5.874, 7.523, 15.862], [4.277, 5.342, 17.12], [0.168, 2.237, 17.11], [4.346, 11.694, 17.11], [0.113, 8.536, 17.148], [5.953, 9.612, 17.536], [1.728, 6.378, 17.493], [5.968, 3.264, 17.446], [1.814, 0.182, 17.487], [3.382, 8.553, 17.931], [7.556, 5.392, 17.85], [3.426, 2.281, 17.847], [7.62, 11.704, 17.882], [5.893, 7.457, 19.209], [1.741, 4.318, 19.214], [5.942, 1.227, 19.23], [1.732, 10.625, 19.274], [7.54, 9.599, 19.606], [3.358, 6.403, 19.586], [7.561, 3.297, 19.584], [3.385, 0.186, 19.586], [4.984, 10.622, 19.953], [0.835, 7.483, 19.943], [5.017, 4.327, 19.944], [0.838, 1.214, 19.97], [7.524, 5.416, 21.322], [3.335, 2.275, 21.291], [7.506, 11.682, 21.382], [3.324, 8.528, 21.302], [0.757, 9.597, 21.763], [4.969, 6.425, 21.673], [0.789, 3.308, 21.727], [4.976, 0.171, 21.657], [6.598, 8.543, 21.95], [2.452, 5.363, 22.039], [6.66, 2.26, 22.082], [2.399, 11.634, 22.107]]}, "structure_relaxed_in_r2scan": {"lattice_angstrom": [[8.349, 0.0, 0.0], [0.0, 12.523, 0.0], [-0.23, 0.317, 39.48]], "species": ["Zr", "Zr", "Zr", "Zr", "Ni", "Ni", "Ni", "Ni", "Zr", "Zr", "Zr", "Zr", "Ni", "P", "Ni", "Zr", "Ni", "Zr", "Ni", "Zr", "Zr", "Zr", "Zr", "Zr", "P", "P", "P", "P", "Zr", "Ni", "P", "P", "In", "In", "In", "In", "In", "In", "P", "P", "P", "P", "P", "P", "In", "In", "In", "In", "In", "In", "P", "P", "P", "P", "P", "P", "In", "In", "In", "In", "In", "In", "P", "P", "P", "P", "P", "P", "In", "In", "In", "In", "In", "In", "P", "P", "P", "P", "P", "P", "In", "In", "In", "In", "In", "In", "P", "P", "P", "P", "P", "P", "In", "In", "In", "In", "In", "In", "P", "P", "P", "P", "P", "P", "In", "In", "In", "In", "In", "In", "P", "P", "P", "P", "P", "P", "In", "In", "In", "In", "In", "In", "Zr", "P", "P", "P", "P", "P", "Zr", "Zr", "Zr", "Zr", "Ni", "Ni", "Zr", "Ni", "Zr", "Zr", "P", "Zr", "Zr", "Zr", "Zr", "Zr", "Ni", "Ni", "Ni", "Ni", "Zr", "Zr", "Zr", "Zr", "Zr", "Zr", "Zr", "Zr", "Ni", "Ni", "Ni", "Ni", "Zr", "Zr", "Zr", "Zr", "Zr", "Zr", "Zr", "Zr", "Ni", "Ni", "Ni", "Ni", "Zr", "Zr", "Zr", "Zr", "Zr", "Zr", "Zr", "Zr", "Ni", "Ni", "Ni", "Ni", "Zr", "Zr", "Zr", "Zr"], "cartesian_positions_angstrom": [[1.123, 7.234, -16.152], [5.145, 10.267, -16.071], [5.224, 3.994, -16.051], [1.036, 0.941, -15.959], [6.767, 6.16, -15.761], [2.613, 3.076, -15.706], [6.81, 12.359, -15.667], [2.598, 9.315, -15.603], [4.326, 0.824, -15.522], [0.118, 4.086, -15.395], [4.291, 7.11, -15.407], [0.063, 10.217, -15.244], [6.557, 8.458, -14.751], [7.991, 6.908, -14.059], [4.318, 2.953, -13.843], [6.836, 1.946, -13.768], [0.169, 12.324, -13.685], [2.721, 11.35, -13.708], [4.37, 9.125, -13.698], [2.492, 5.129, -13.542], [1.899, 1.992, -13.213], [5.954, 5.112, -13.18], [6.036, 11.383, -13.185], [1.794, 8.21, -13.059], [4.317, 0.86, -12.951], [4.197, 7.063, -12.756], [0.099, 3.816, -12.738], [0.264, 10.345, -12.496], [6.526, 8.311, -12.123], [0.015, 5.949, -12.173], [3.924, 3.855, -11.834], [4.148, 10.135, -11.759], [6.314, 2.154, -10.744], [1.873, 6.144, -10.488], [2.033, 2.248, -10.328], [1.994, 10.499, -10.36], [6.745, 5.975, -10.223], [6.258, 10.649, -10.194], [6.313, 8.317, -9.034], [2.086, 8.308, -8.996], [2.071, 0.055, -8.873], [6.224, 0.202, -8.84], [6.313, 3.997, -8.785], [2.075, 4.247, -8.75], [4.142, 12.51, -7.353], [4.202, 4.188, -7.365], [4.18, 8.339, -7.507], [-0.016, 12.528, -7.382], [0.009, 4.155, -7.286], [0.034, 8.339, -7.452], [4.168, 2.089, -5.892], [4.187, 6.3, -5.925], [4.18, 10.391, -5.933], [0.006, 2.054, -5.861], [-0.007, 6.293, -5.898], [-0.004, 10.417, -5.933], [6.262, 10.436, -4.428], [6.262, 2.087, -4.428], [6.262, 6.262, -4.428], [2.087, 10.436, -4.428], [2.087, 2.087, -4.428], [2.087, 6.262, -4.428], [6.262, 0.0, -2.952], [6.262, 4.174, -2.952], [6.262, 8.349, -2.952], [2.087, 0.0, -2.952], [2.087, 4.174, -2.952], [2.087, 8.349, -2.952], [0.0, 8.349, -1.476], [0.0, 12.524, -1.476], [0.0, 4.174, -1.476], [4.174, 8.349, -1.476], [4.174, 12.524, -1.476], [4.174, 4.174, -1.476], [0.0, 10.436, 0.0], [0.0, 2.087, 0.0], [0.0, 6.262, 0.0], [4.174, 10.436, 0.0], [4.174, 2.087, 0.0], [4.174, 6.262, 0.0], [2.087, 6.262, 1.476], [2.087, 10.436, 1.476], [2.087, 2.087, 1.476], [6.262, 6.262, 1.476], [6.262, 10.436, 1.476], [6.262, 2.087, 1.476], [2.087, 8.349, 2.952], [2.087, 0.0, 2.952], [2.087, 4.174, 2.952], [6.262, 8.349, 2.952], [6.262, 0.0, 2.952], [6.262, 4.174, 2.952], [4.174, 4.174, 4.428], [4.174, 8.349, 4.428], [4.174, 12.524, 4.428], [0.0, 4.174, 4.428], [0.0, 8.349, 4.428], [0.0, 0.0, 4.428], [4.223, 6.257, 5.894], [4.191, 10.441, 5.949], [4.138, 2.089, 5.894], [0.025, 6.247, 5.849], [0.011, 10.437, 5.92], [-0.039, 2.103, 5.93], [6.193, 2.121, 7.402], [6.332, 6.204, 7.343], [6.297, 10.429, 7.446], [2.069, 2.01, 7.402], [2.097, 6.209, 7.303], [2.086, 10.548, 7.435], [2.133, 8.319, 8.695], [2.18, 4.16, 8.777], [6.168, 0.047, 8.882], [1.862, 0.035, 9.022], [6.541, 8.239, 8.893], [6.268, 4.225, 9.015], [4.152, 8.086, 10.153], [0.202, 3.617, 10.302], [4.063, 0.089, 10.385], [7.979, 0.674, 10.58], [0.435, 8.36, 10.578], [3.816, 4.559, 10.691], [6.446, 6.224, 10.796], [3.424, 10.342, 11.536], [6.823, 4.176, 12.504], [2.657, 1.168, 12.526], [6.931, 10.456, 12.543], [2.644, 7.344, 12.701], [1.129, 11.508, 12.725], [0.86, 5.487, 12.791], [5.117, 2.291, 12.839], [5.1, 8.624, 12.938], [2.65, 3.357, 13.214], [6.936, 0.141, 13.164], [0.167, 2.239, 13.197], [2.638, 9.503, 13.503], [4.332, 5.414, 13.536], [4.45, 11.726, 13.481], [6.719, 6.609, 13.515], [0.149, 8.5, 13.513], [2.701, 1.23, 15.091], [6.857, 4.31, 15.106], [6.943, 10.638, 15.144], [2.658, 7.448, 15.254], [0.258, 0.223, 15.244], [4.368, 3.304, 15.316], [4.393, 9.663, 15.413], [0.175, 6.404, 15.352], [1.812, 4.313, 15.618], [6.04, 1.22, 15.572], [1.809, 10.617, 15.73], [5.887, 7.524, 15.844], [4.31, 5.353, 17.107], [0.158, 2.22, 17.094], [4.362, 11.714, 17.097], [0.117, 8.518, 17.116], [5.959, 9.611, 17.53], [1.747, 6.356, 17.505], [5.975, 3.241, 17.436], [1.806, 0.158, 17.48], [3.39, 8.57, 17.909], [7.574, 5.398, 17.839], [3.429, 2.285, 17.846], [7.625, 11.69, 17.867], [5.906, 7.455, 19.207], [1.738, 4.304, 19.216], [5.942, 1.219, 19.206], [1.747, 10.619, 19.263], [7.551, 9.608, 19.584], [3.364, 6.409, 19.573], [7.562, 3.3, 19.568], [3.388, 0.186, 19.571], [4.985, 10.613, 19.944], [0.835, 7.486, 19.906], [5.017, 4.318, 19.929], [0.84, 1.202, 19.946], [7.519, 5.424, 21.294], [3.342, 2.278, 21.288], [7.509, 11.692, 21.342], [3.312, 8.518, 21.293], [0.778, 9.598, 21.708], [4.971, 6.401, 21.646], [0.787, 3.303, 21.693], [4.984, 0.14, 21.64], [6.611, 8.538, 21.93], [2.439, 5.377, 22.02], [6.661, 2.241, 22.043], [2.386, 11.652, 22.098]]}}, {"contact_face": "(001)", "contact_strains_percent": [2.0, 2.0], "area_angstrom2": 87.1, "formula": "In40Ni18P47Zr42", "electron_barrier_eV": 0.15, "hole_barrier_eV": 1.18, "interface_energy_J_per_m2": -0.66, "k_mesh": [4, 4, 1], "largest_force_eV_per_angstrom": 0.052, "relaxation_settled": true, "thickest_mixed_layer_angstrom": 3.2, "contact_atoms": 60, "contact_atoms_over_3.6_angstrom_from_the_semiconductors": 30, "structure_from_the_learned_potential": {"lattice_angstrom": [[4.174, 8.349, 0.0], [-8.349, 4.174, 0.0], [-1.795, -3.12, 37.969]], "species": ["Zr", "Zr", "Zr", "Zr", "Zr", "Zr", "Zr", "Zr", "Ni", "Ni", "Ni", "Ni", "P", "P", "Zr", "Zr", "Zr", "Zr", "Zr", "Zr", "Zr", "Zr", "P", "P", "P", "P", "Zr", "In", "In", "In", "In", "In", "P", "P", "P", "P", "P", "In", "In", "In", "In", "In", "P", "P", "P", "P", "P", "In", "In", "In", "In", "In", "P", "P", "P", "P", "P", "In", "In", "In", "In", "In", "P", "P", "P", "P", "P", "In", "In", "In", "In", "In", "P", "P", "P", "P", "P", "In", "In", "In", "In", "In", "P", "P", "P", "P", "P", "In", "In", "In", "In", "In", "P", "P", "P", "P", "P", "In", "In", "In", "In", "In", "Zr", "P", "P", "P", "P", "Ni", "Ni", "P", "P", "Zr", "Zr", "Zr", "Zr", "Zr", "Zr", "Zr", "Zr", "Ni", "Ni", "Ni", "Ni", "Zr", "Zr", "Zr", "Zr", "Zr", "Zr", "Zr", "Zr", "Ni", "Ni", "Ni", "Ni", "Zr", "Zr", "Zr", "Zr", "Zr", "Zr", "Zr", "Zr", "Ni", "Ni", "Ni", "Ni"], "cartesian_positions_angstrom": [[-6.869, 5.628, -16.397], [-4.014, 7.453, -16.375], [-0.478, 7.49, -16.343], [-2.025, 4.799, -16.265], [-1.954, 1.393, -16.128], [1.718, 4.824, -16.138], [-4.822, 2.7, -16.052], [-3.962, 11.028, -15.877], [1.864, 7.387, -15.131], [-2.132, 8.984, -15.102], [-0.245, 3.023, -15.123], [-4.378, 5.214, -14.997], [-6.294, 4.252, -14.295], [-4.24, 8.799, -14.074], [-0.164, 5.364, -13.87], [-6.095, 6.96, -13.592], [0.356, 8.75, -13.53], [-2.884, 3.554, -13.536], [-2.545, 6.868, -13.515], [-0.274, 0.556, -13.167], [2.422, 6.218, -13.02], [-2.358, 10.425, -13.012], [-0.315, 3.044, -12.89], [0.024, 6.857, -11.803], [-4.284, 2.314, -11.716], [-4.168, 11.179, -11.3], [-4.248, 8.455, -11.078], [-6.166, 5.975, -10.771], [-2.34, 5.952, -10.679], [-1.883, 1.748, -10.656], [1.831, 6.3, -9.99], [-1.937, 10.483, -9.912], [-6.145, 8.169, -8.97], [-2.006, 3.973, -9.086], [-2.234, 8.165, -8.933], [-6.21, 4.342, -8.756], [2.004, 8.422, -8.711], [-0.116, 8.341, -7.332], [-4.022, 4.178, -7.438], [-4.193, 8.335, -7.297], [-0.008, 0.037, -7.341], [-0.007, 4.134, -7.502], [-4.194, 2.111, -5.923], [-4.151, 6.224, -5.903], [-4.175, 10.453, -5.903], [0.007, 2.132, -5.909], [-0.006, 6.203, -5.955], [2.087, 6.262, -4.428], [-2.087, 2.087, -4.428], [-2.087, 6.262, -4.428], [-2.087, 10.436, -4.428], [-6.262, 6.262, -4.428], [2.087, 8.349, -2.952], [-2.087, 4.174, -2.952], [-2.087, 8.349, -2.952], [-6.262, 4.174, -2.952], [2.087, 4.174, -2.952], [-4.174, 8.349, -1.476], [0.0, 0.0, -1.476], [0.0, 4.174, -1.476], [0.0, 8.349, -1.476], [-4.174, 4.174, -1.476], [-4.174, 10.436, 0.0], [0.0, 2.087, 0.0], [0.0, 6.262, 0.0], [-4.174, 2.087, 0.0], [-4.174, 6.262, 0.0], [-2.087, 6.262, 1.476], [-2.087, 10.436, 1.476], [-6.262, 6.262, 1.476], [2.087, 6.262, 1.476], [-2.087, 2.087, 1.476], [-2.087, 8.349, 2.952], [-6.262, 4.174, 2.952], [2.087, 4.174, 2.952], [2.087, 8.349, 2.952], [-2.087, 4.174, 2.952], [0.0, 4.174, 4.428], [0.0, 8.349, 4.428], [-4.174, 4.174, 4.428], [-4.174, 8.349, 4.428], [0.0, 0.0, 4.428], [-0.013, 6.253, 5.927], [-4.209, 2.085, 5.882], [-4.158, 6.279, 5.934], [-4.166, 10.418, 5.928], [0.026, 2.095, 5.928], [-6.232, 6.238, 7.418], [2.086, 6.197, 7.371], [-2.118, 2.141, 7.304], [-2.08, 6.345, 7.429], [-2.079, 10.419, 7.399], [2.164, 8.361, 8.713], [-2.349, 4.207, 8.83], [-6.15, 4.132, 8.892], [1.986, 4.14, 8.907], [-2.039, 8.407, 8.98], [-0.254, 4.026, 10.15], [-8.297, 4.194, 10.165], [0.294, 8.476, 10.345], [-4.23, 4.138, 10.651], [-5.554, 8.313, 11.369], [-2.369, 7.708, 11.439], [-0.251, 6.248, 11.915], [-4.889, 10.829, 11.946], [-3.096, 2.009, 12.029], [0.205, 1.818, 12.068], [2.489, 8.651, 12.518], [0.248, 4.091, 12.624], [-2.001, 10.231, 12.937], [-3.956, 6.163, 13.024], [-0.091, 8.596, 13.59], [-4.386, 3.671, 13.642], [1.778, 6.029, 13.761], [-3.612, 12.169, 13.804], [-3.852, 8.727, 13.881], [-6.42, 6.643, 13.931], [-1.496, 2.446, 14.027], [-1.581, 5.782, 14.047], [2.253, 8.343, 15.169], [-1.943, 10.321, 15.197], [0.193, 4.162, 15.262], [-4.028, 6.242, 15.313], [0.442, 6.629, 16.484], [-5.766, 4.459, 16.4], [-5.758, 8.049, 16.527], [0.491, 10.034, 16.427], [-0.076, 1.673, 16.527], [-2.299, 7.953, 16.5], [-2.324, 4.403, 16.543], [-4.41, 10.76, 16.453], [-4.053, 6.234, 17.834], [2.214, 8.32, 17.772], [0.177, 4.149, 17.816], [-1.957, 10.36, 17.764], [-3.748, 8.66, 19.177], [-1.582, 2.368, 19.096], [-1.613, 5.915, 19.106], [-3.647, 12.182, 19.034], [-4.335, 3.729, 19.026], [1.846, 5.885, 19.133], [-6.423, 6.573, 19.208], [-0.264, 8.605, 19.094], [0.199, 4.131, 20.368], [-2.006, 10.347, 20.334], [-4.036, 6.208, 20.391], [2.177, 8.342, 20.34]]}, "structure_relaxed_in_r2scan": {"lattice_angstrom": [[4.174, 8.349, 0.0], [-8.349, 4.174, 0.0], [-1.829, -3.144, 37.921]], "species": ["Zr", "Zr", "Zr", "Zr", "Zr", "Zr", "Zr", "Zr", "Ni", "Ni", "Ni", "Ni", "P", "P", "Zr", "Zr", "Zr", "Zr", "Zr", "Zr", "Zr", "Zr", "P", "P", "P", "P", "Zr", "In", "In", "In", "In", "In", "P", "P", "P", "P", "P", "In", "In", "In", "In", "In", "P", "P", "P", "P", "P", "In", "In", "In", "In", "In", "P", "P", "P", "P", "P", "In", "In", "In", "In", "In", "P", "P", "P", "P", "P", "In", "In", "In", "In", "In", "P", "P", "P", "P", "P", "In", "In", "In", "In", "In", "P", "P", "P", "P", "P", "In", "In", "In", "In", "In", "P", "P", "P", "P", "P", "In", "In", "In", "In", "In", "Zr", "P", "P", "P", "P", "Ni", "Ni", "P", "P", "Zr", "Zr", "Zr", "Zr", "Zr", "Zr", "Zr", "Zr", "Ni", "Ni", "Ni", "Ni", "Zr", "Zr", "Zr", "Zr", "Zr", "Zr", "Zr", "Zr", "Ni", "Ni", "Ni", "Ni", "Zr", "Zr", "Zr", "Zr", "Zr", "Zr", "Zr", "Zr", "Ni", "Ni", "Ni", "Ni"], "cartesian_positions_angstrom": [[-6.817, 5.652, -16.402], [-3.958, 7.48, -16.374], [-0.465, 7.546, -16.353], [-1.993, 4.792, -16.315], [-1.935, 1.41, -16.11], [1.773, 4.833, -16.15], [-4.792, 2.69, -16.103], [-3.954, 11.071, -15.914], [1.888, 7.413, -15.079], [-2.115, 9.017, -15.063], [-0.174, 3.044, -15.182], [-4.344, 5.23, -15.019], [-6.274, 4.23, -14.33], [-4.24, 8.836, -14.085], [-0.193, 5.441, -13.976], [-6.024, 6.937, -13.604], [0.323, 8.779, -13.543], [-2.907, 3.542, -13.542], [-2.592, 6.837, -13.516], [-0.241, 0.608, -13.159], [2.369, 6.192, -12.974], [-2.387, 10.465, -12.996], [-0.292, 3.133, -12.99], [0.015, 6.873, -11.796], [-4.307, 2.33, -11.678], [-4.19, 11.216, -11.319], [-4.347, 8.445, -11.164], [-6.392, 5.911, -10.822], [-2.3, 6.032, -10.65], [-1.855, 1.748, -10.682], [1.832, 6.285, -9.969], [-1.99, 10.441, -9.896], [-6.164, 8.127, -8.993], [-2.007, 3.992, -9.094], [-2.199, 8.151, -8.869], [-6.222, 4.316, -8.754], [1.999, 8.418, -8.697], [-0.108, 8.344, -7.306], [-4.02, 4.175, -7.459], [-4.212, 8.318, -7.313], [-0.013, 0.027, -7.338], [-0.009, 4.134, -7.506], [-4.188, 2.121, -5.906], [-4.156, 6.213, -5.89], [-4.178, 10.436, -5.9], [0.004, 2.127, -5.899], [-0.005, 6.196, -5.932], [2.087, 6.262, -4.428], [-2.087, 2.087, -4.428], [-2.087, 6.262, -4.428], [-2.087, 10.436, -4.428], [-6.262, 6.262, -4.428], [2.087, 8.349, -2.952], [-2.087, 4.174, -2.952], [-2.087, 8.349, -2.952], [-6.262, 4.174, -2.952], [2.087, 4.174, -2.952], [-4.174, 8.349, -1.476], [0.0, 0.0, -1.476], [0.0, 4.174, -1.476], [0.0, 8.349, -1.476], [-4.174, 4.174, -1.476], [-4.174, 10.436, 0.0], [0.0, 2.087, 0.0], [0.0, 6.262, 0.0], [-4.174, 2.087, 0.0], [-4.174, 6.262, 0.0], [-2.087, 6.262, 1.476], [-2.087, 10.436, 1.476], [-6.262, 6.262, 1.476], [2.087, 6.262, 1.476], [-2.087, 2.087, 1.476], [-2.087, 8.349, 2.952], [-6.262, 4.174, 2.952], [2.087, 4.174, 2.952], [2.087, 8.349, 2.952], [-2.087, 4.174, 2.952], [0.0, 4.174, 4.428], [0.0, 8.349, 4.428], [-4.174, 4.174, 4.428], [-4.174, 8.349, 4.428], [0.0, 0.0, 4.428], [-0.018, 6.256, 5.916], [-4.225, 2.081, 5.879], [-4.164, 6.274, 5.916], [-4.169, 10.418, 5.919], [0.023, 2.093, 5.912], [-6.233, 6.228, 7.416], [2.078, 6.196, 7.374], [-2.124, 2.13, 7.292], [-2.088, 6.33, 7.431], [-2.093, 10.391, 7.422], [2.143, 8.364, 8.719], [-2.36, 4.184, 8.818], [-6.177, 4.125, 8.88], [1.977, 4.135, 8.91], [-2.09, 8.37, 8.998], [-0.264, 4.015, 10.125], [-8.312, 4.231, 10.188], [0.277, 8.516, 10.374], [-4.245, 4.19, 10.632], [-5.528, 8.342, 11.358], [-2.368, 7.706, 11.47], [-0.257, 6.242, 11.911], [-4.865, 10.848, 11.974], [-3.045, 2.055, 12.033], [0.231, 1.849, 12.07], [2.48, 8.652, 12.517], [0.272, 4.108, 12.58], [-1.978, 10.302, 12.985], [-3.958, 6.259, 13.104], [-0.122, 8.618, 13.554], [-4.359, 3.759, 13.604], [1.761, 6.067, 13.778], [-3.582, 12.22, 13.841], [-3.872, 8.813, 13.872], [-6.42, 6.667, 13.975], [-1.454, 2.47, 14.034], [-1.582, 5.774, 14.01], [2.239, 8.35, 15.189], [-1.893, 10.344, 15.234], [0.215, 4.179, 15.274], [-4.0, 6.285, 15.363], [0.443, 6.626, 16.485], [-5.71, 4.459, 16.43], [-5.728, 8.07, 16.547], [0.506, 10.019, 16.428], [-0.053, 1.652, 16.545], [-2.301, 7.992, 16.492], [-2.32, 4.42, 16.504], [-4.352, 10.793, 16.464], [-4.043, 6.237, 17.83], [2.232, 8.311, 17.75], [0.172, 4.129, 17.791], [-1.937, 10.384, 17.752], [-3.776, 8.685, 19.141], [-1.551, 2.374, 19.055], [-1.605, 5.885, 19.051], [-3.617, 12.182, 19.03], [-4.285, 3.717, 18.999], [1.83, 5.889, 19.098], [-6.407, 6.56, 19.168], [-0.276, 8.59, 19.042], [0.206, 4.143, 20.364], [-1.992, 10.32, 20.281], [-4.015, 6.206, 20.357], [2.168, 8.356, 20.282]]}}], "notes_on_the_results": {"notes": ["in cells 1 and 2 the two interfaces together are rich in the semiconductor's anions, as the search could choose among a face's endings and add atoms; a real contact with fewer to draw on could have another barrier", "in all of its cells the two crystals have mixed, so the interface isn't abrupt: the barrier there is that of the mixed layer found, and not of the contact's own crystal and face, and the interface energy includes the heat of that reaction, as far as this thin cell and short search let it go", "the search could add or remove atoms at the chemical potentials given, as if from a reservoir, and the interface energy includes what that gained; had the two crystals been their only source, with pure elements left over, the same cells would give −0.48 J/m², or less if those elements reacted in turn"]}, "run_times": ["structure search with the learned potential PET-MAD, 2 runs (147 to 188 atoms): 1,027 to 1,187 s each on 16 vCPUs (AMD EPYC).", "r²SCAN relaxation in our DFT code, 2 runs (147 to 188 atoms): 255 to 336 s each on 16 vCPUs (AMD EPYC, Intel Xeon).", "r²SCAN single point in our DFT code (188 atoms): 454 s on 60 vCPUs (AMD EPYC).", "r²SCAN single point in our DFT code (147 atoms): 227 s on 60 vCPUs (AMD EPYC)."]}